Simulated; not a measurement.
{"formula": "C10H19N2O5P", "space_group": "P-1", "property": "band gap", "method": {"name": "HSE06, without phonons or spin–orbit coupling, but for the values that name the coupling", "program": "dft", "known_error": "In our tests on crystals of molecules or rare-gas atoms, HSE06's gap was 2 to 4.6 eV narrower than our G₀W₀'s and 3.8 narrower than one measured band gap, though 0.3 above one edge of absorption."}, "notes": ["Coordinates of k are in the reciprocal axes of the conventional cell."], "caution": "The crystal's structure or ground state is in some doubt; see the notes after the results.", "structure": {"cell": {"a": 8.541, "b": 8.64, "c": 9.602, "alpha": 98.88, "beta": 103.17, "gamma": 113.9}, "sites": [["C", "2i", 0.048, 0.1902, 0.4011], ["C", "2i", 0.0802, 0.7304, 0.6228], ["C", "2i", 0.1819, 0.2699, 0.5575], ["C", "2i", 0.1864, 0.0966, 0.2304], ["C", "2i", 0.2766, 0.8865, 0.228], ["C", "2i", 0.275, 0.938, 0.0837], ["C", "2i", 0.2394, 0.7997, 0.5682], ["C", "2i", 0.2667, 0.8392, 0.7326], ["C", "2i", 0.347, 0.4438, 0.5997], ["C", "2i", 0.3655, 0.2772, 0.5952], ["H", "2i", 0.0319, 0.9514, 0.6157], ["H", "2i", 0.0089, 0.5077, 0.8696], ["H", "2i", 0.0179, 0.5904, 0.614], ["H", "2i", 0.1154, 0.2479, 0.6414], ["H", "2i", 0.1397, 0.3052, 0.2295], ["H", "2i", 0.21, 0.7464, 0.216], ["H", "2i", 0.161, 0.8381, -0.0113], ["H", "2i", 0.2617, 0.1833, 0.0532], ["H", "2i", 0.2544, 0.9067, 0.5181], ["H", "2i", 0.3011, 0.9731, 0.7896], ["H", "2i", 0.375, 0.5041, 0.5116], ["H", "2i", 0.2801, 0.7066, 0.5194], ["H", "2i", 0.385, 0.5343, 0.7072], ["H", "2i", 0.3243, 0.7722, 0.7978], ["H", "2i", 0.4128, 0.9491, 0.3083], ["H", "2i", 0.4069, 0.2317, 0.5051], ["H", "2i", 0.4003, 0.9648, 0.06], ["H", "2i", 0.4178, 0.2549, 0.6997], ["H", "2i", 0.5212, 0.6526, 0.0474], ["P", "2i", 0.2326, 0.4658, -0.0086], ["O", "2i", 0.1443, 0.443, 0.1123], ["O", "2i", 0.0993, 0.4679, 0.8492], ["O", "2i", 0.1734, 0.9644, 0.2885], ["O", "2i", 0.2884, 0.3252, 0.9465], ["O", "2i", 0.4021, 0.6539, 0.0426], ["N", "2i", 0.1343, 0.2097, 0.2841], ["N", "2i", 0.2551, 0.0984, 0.1199]], "relaxed_in": "r²SCAN+rVV10", "starting_structure": "a measured one from the Crystallography Open Database"}, "values": {"band_gap_eV": 6.79, "gap_type": "indirect, but nearly direct", "valence_top_at": "zone-boundary point k = (0, 0.5, 0)", "conduction_bottom_at": "zone-boundary point k = (0, 0, 0.5)", "least_direct_gap_eV": 6.82, "least_direct_gap_at": "zone-boundary point k = (0, 0.5, 0)", "band_gap_with_spin_orbit_eV": 6.79}, "ground_state": {"method": "r²SCAN+rVV10", "program": "dft", "energy_above_hull_meV_per_atom": 175, "band_gap_eV": 5.7, "magnetic_order": "none"}, "notes_on_the_results": {"notes": ["Spin–orbit coupling doesn't change the gap in r²SCAN on this structure, and so is taken not to change HSE06's.", "The remaining notes are on the crystal's structure and ground state.", "The crystal's relaxation moved far from the starting structure.", "Its volume ends 10% smaller than in the measured structure from which it began. The calculation leaves out thermal and zero-point expansion."]}, "run_times": {"this_property": ["HSE06 single point with band energies (74 atoms, 12 k-points, bands at 6 k-points): 26 s on 32 vCPUs (AMD EPYC).", "r²SCAN single point, 2 runs (74 atoms): 16 s (18 k-points) and 22 s (72 k-points) on 16 vCPUs.", "r²SCAN single point with band energies, 2 runs (74 atoms, 18 k-points): 12 s (bands at 14 k-points) and 30 s (bands at 78 k-points) on 16 vCPUs (AMD EPYC).", "r²SCAN+SOC single point with band energies (74 atoms, 18 k-points, with a search for the band edges over many further k-points): 24 s on 16 vCPUs (AMD EPYC).", "Together these used 42 vCPU-minutes.", "Of these, the runs added for a study of the band edges with spin–orbit coupling (methods run: r²SCAN, r²SCAN+SOC) used 28 vCPU-minutes.", "A calculation may also rest on runs that weren't added for it."]}}